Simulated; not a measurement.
{"formula": "ScAl3", "space_group": "Pm-3m", "property": "dilute substitutional solute", "of": {"solute": "Ca"}, "method": {"name": "r²SCAN supercell, relaxed in a fixed cell and corrected for its strain", "program": "dft", "known_error": "In pure non-magnetic metals, plain r²SCAN missed 22 measured heats of solution by 0.13 eV on average and up to 0.5, 32 changes of volume by 0.6 Å³ and up to 3.8, with transition metals' the worst, and 18 bindings with a vacancy by 0.07 eV and up to 0.2, and all three heats at saturation were 0.3 to 0.7 eV too high; no compound was checked."}, "notes": ["One atom of Ca took the place of one of Sc or Al in a supercell of 48 atoms that repeats every 10.0 Å, and the atoms were relaxed in the fixed cell. Each of two unlike sites was calculated.", "No site between the atoms was calculated. Each relaxation kept its starting symmetry, so a lower form with less would have been missed. Zero-point motion and the entropy of vibrations are left out."], "caution": "The crystal's structure or ground state is in some doubt; see the notes after the results.", "values": {"replaces": "Sc", "heat_of_solution_from_its_element_eV": -0.5, "chemical_potential_of_the_replaced_atom_for_that_heat_from_its_element_eV": -1.92, "heat_of_solution_at_saturation_eV": 0.59, "change_of_volume_Å3_per_solute_atom": 8.4, "strongest_binding_with_a_neighbouring_vacancy_that_is_not_rare_at_that_chemical_potential_eV": -0.07, "that_vacancy_is_of": "Sc"}, "structure": {"cell": {"a": 4.086}, "sites": [["Sc", "1a", 0, 0, 0], ["Al", "3c", 0, 0.5, 0.5]], "relaxed_in": "r²SCAN", "starting_structure": "a calculated one from the Materials Project"}, "ground_state": {"method": "r²SCAN", "program": "dft", "energy_above_hull_meV_per_atom": 0, "magnetic_order": "none"}, "notes_on_the_results": {"notes": ["Its heat of solution on Sc is −0.50 eV, counted from fcc Ca (space group Fm-3m), so dissolving it gives off heat. That is for the growth of the host that favours the solute most, with a chemical potential, counted from the element at 0 K, of −1.92 eV for Sc, in equilibrium with elemental Al. It would be 1.71 eV on Al, in the growth that favours each. So those differences aren't site preferences. In a growth in which the host is poorest in Sc, the Ca prefers the site of Sc to that of Al by 2.54 eV. In a growth in which the host is poorest in Al, the Ca prefers the site of Sc to that of Al by 1.21 eV. At saturation the heat on Sc is 0.59 eV, with chemical potentials, counted from the elements at 0 K, of −1.09 eV for Ca and −1.92 eV for Sc, in equilibrium with elemental Al and solid CaAl₂ from the Materials Project. The higher that is, the less dissolves.", "Relaxing moves the nearest atoms: 12 Al by 0.04 Å outwards on average. By the cell's stress and the host's bulk modulus, each atom of Ca would swell the crystal by 8.4 Å³, or 50% of a mean atom's volume. For the fixed cell's strain, 0.02 eV has been taken off its energy there. No moment was put on the solute.", "Its binding energy with a vacancy of Sc at 4.09 Å is −0.07 eV, so they repel. There the Ca, which is on Sc, moves 0.02 Å away from the empty site. With other neighbours it is 0.08 eV for Al at 2.89 Å. Each is counted from the solute and the vacancy in cells of their own, with every cell corrected for its strain. A lone vacancy takes 0.53 eV on Sc and 1.52 eV on Al, in the growth for which the heat of solution is given. A kind that takes over 0.3 eV more than the cheapest is rare, and its binding doesn't count.", "The remaining notes are on the crystal's structure and ground state.", "Learned potentials relaxed some other structures of this formula and put them higher, and DFT didn't calculate them, so one may still be lower."]}, "run_times": {"this_property": ["Choice of a supercell: 2 s on 16 vCPUs (Intel Xeon).", "r²SCAN single point, 3 runs (4 atoms, 2,304 k-points): 13 to 18 s each on 4 vCPUs (AMD EPYC), summing to 48 s.", "r²SCAN single point, 12 runs: from 22 s (48 atoms, 3×3×3 k-mesh, spin-polarised) to 2.8 min (47 atoms, 192 k-points) on 16 vCPUs (AMD EPYC), summing to 13 min.", "r²SCAN relaxation in a fixed cell, 12 runs (3×3×3 k-mesh): from 11 s (48 atoms, 3 steps) to 42 s (47 atoms, 5 steps) on 16 vCPUs (AMD EPYC), summing to 4.7 min.", "Together these used 4.8 vCPU-hours.", "Its runs, timed or not, include those on the perfect crystal, but not any shared ones behind its elements' energies and its competing phases."]}}